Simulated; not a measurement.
{"formula": "NaSbAt4", "space_group": "C2/m", "property": "one free layer's structure and bands, and the energy to peel it off the crystal", "method": {"name": "r²SCAN+rVV10, with HSE06 for the gap that is marked so", "program": "dft", "known_error": "In our tests its exfoliation energies lay within the wide scatter of measurements for three crystals and 35% under the one measurement for a fourth, the gaps of 11 monolayers were on average a fifth narrower than tunnelling spectra give on a substrate (which itself narrows them), and the ionisation energies of three dichalcogenides were within 0.15 eV of the usual values on a substrate, so that with the narrow gaps their affinities came out 0.4 to 0.6 eV too large, while wide-gap BN's ionisation energy was 1.5 eV too small. Those tests were all without HSE06."}, "notes": ["The layer's other figures leave out spin–orbit coupling.", "The layer was relaxed with about 14 Å of vacuum between its images, keeping its symmetry, and wasn't tested for distortions or unstable vibrations. Its cell is converged to about 0.3% by its stress, with any steps made between relaxations in fixed cells.", "The space group and the ground state are the bulk crystal's, as are the sizes of the errors in the later notes, though their warnings about the method hold for the layer too.", "The remaining notes are on the crystal's structure and ground state.", "Nearly all the compounds of At from which the hull is built are copies of like elements' compounds, so a missing competing phase is likelier than usual.", "Spin–orbit coupling, left out unless a result names it, is strong in At. In our r²SCAN tests it raised four astatides' formation energies by 0.2 eV per At atom, lowered KAtF₄'s by as much, and narrowed the astatides' gaps by up to 0.9 eV.", "The ground state's two gaps alone don't show whether spin–orbit coupling has inverted the bands.", "Without spin–orbit coupling, a narrow gap in r²SCAN+rVV10 of a compound of Sb, Te, Hg or Tl can be too wide as well as too narrow.", "With spin–orbit coupling a gap in r²SCAN+rVV10 is usually too narrow, unless the bands are inverted, so it needn't be nearer the real one than the gap without."], "caution": "Some of these results are doubtful; see the notes after them.", "structure": {"free_layer": {"layer_group_in_its_standard_setting": "p2/m11", "cell": {"a": 4.442, "b": 7.88, "gamma": 90.0}, "columns": ["element", "x", "y", "height_Å"], "atoms": [["Na", 0.0, 0.0, 0.0], ["Sb", 0.5, 0.5, 0.0], ["At", 0.0, 0.3425, -1.869], ["At", 0.5, 0.8173, -1.841], ["At", 0.5, 0.1827, 1.841], ["At", 0.0, 0.6575, 1.869]], "relaxed_in": "r²SCAN+rVV10"}, "bulk_crystal": {"cell": {"a": 16.184, "b": 4.442, "c": 7.88, "beta": 119.26}, "sites": [["Na", "2a", 0, 0, 0], ["Sb", "2d", 0, 0.5, 0.5], ["At", "4i", 0.1345, 0, 0.7901], ["At", "4i", 0.372, 0, 0.6905]], "relaxed_in": "r²SCAN+rVV10", "starting_structure": "a guess, made by putting other elements into another crystal's structure, with its cell estimated from like compounds, by learned potentials and a fit to DFT's volumes"}}, "values": {"exfoliation_energy_meV_per_Å2": 12.9, "exfoliation_energy_meV_per_atom": 75, "exfoliation_energy_from_a_better_stacking_meV_per_Å2": 14.3, "layer_band_gap_eV": 1.56, "layer_gap_is_direct": true, "layer_valence_top_at": "Γ", "layer_conduction_bottom_at": "Γ", "layer_band_gap_hse06_eV": 1.97, "layer_band_gap_with_spin_orbit_eV": 0.85, "layer_ionisation_energy_eV": 5.97, "layer_electron_affinity_eV": 4.41, "layer_magnetic_order": "none", "layer_thickness_between_outermost_nuclei_Å": 3.74, "layer_strain_when_freed_percent": 0.0, "layer_spacing_in_the_crystal_Å": 7.06, "shortest_contact_between_layers_Å": 4.21}, "ground_state": {"method": "r²SCAN+rVV10", "program": "dft", "energy_above_hull_meV_per_atom": 25, "magnetic_order": "none"}, "notes_on_the_results": {"notes": ["By an estimate from runs of rigid layers, the crystal would gain 1.4 meV/Å² by sliding its layers to another stacking.", "Where the edges lie is less sure than the gap, since other valleys may come close.", "In HSE06, by the DFT code, at the same positions and without spin–orbit coupling, the layer's gap is 1.97 eV, direct or nearly so. The crystal's gap in HSE06 is 1.41 eV.", "In the DFT code's r²SCAN+rVV10, the layer's gap is 0.85 eV with spin–orbit coupling and 1.56 eV without.", "The shortest contact between the crystal's layers is At–At, which may be partly a chemical bond, unlike those in the van der Waals crystals of our tests."]}, "run_times": {"this_property": ["r²SCAN+rVV10 single point, 10 runs (6 atoms): from 23 s (60 k-points) to 37 s (15 k-points, cell with vacuum) on 4 vCPUs (Intel Xeon), summing to 4.6 min.", "r²SCAN+rVV10 relaxation in a fixed cell, 3 runs (6 atoms, 15 k-points, cell with vacuum): from 86 s (4 steps) to 2.2 min (5 steps) on 4 vCPUs (Intel Xeon), summing to 5.3 min.", "r²SCAN+rVV10 single point with band energies, 2 runs (6 atoms, 15 k-points, bands at 44 k-points, cell with vacuum): 22 to 27 s each on 16 vCPUs (Intel Xeon).", "r²SCAN+rVV10 single point with band energies, 2 runs (6 atoms, 15 k-points, bands at 10 k-points, cell with vacuum): 33 to 35 s each on 4 vCPUs (Intel Xeon).", "HSE06 single point with band energies (6 atoms, 18 k-points, bands at 5 k-points): 33 s on 32 vCPUs (Intel Xeon).", "HSE06 single point with band energies (6 atoms, 72 k-points, bands at 6 k-points): 63 s on 16 vCPUs (Intel Xeon).", "r²SCAN+rVV10+SOC single point with band energies, 2 runs (6 atoms, 15 k-points, cell with vacuum): 65 s (bands at 12 k-points) and 22 min (with a search for the band edges over many further k-points) on 16 vCPUs (Intel Xeon).", "Together these used 7.7 vCPU-hours."]}}